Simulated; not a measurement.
{"material": "amorphous Al₀.₉Ga₀.₁O₀.₉₁N₀.₃₉ on GaN", "family": "amorphous insulators on GaN and silicon carbide", "design": {"channel": "GaN", "host": "Al", "guest": "Ga", "share": 0.1, "nitrogen": 0.3}, "what": "one periodic stack of amorphous Al₀.₉Ga₀.₁O₀.₉₁N₀.₃₉ and GaN(0001), with two interfaces", "formula": "Al54Ga126H18N146O60", "method": "Quenched from the melt with the learned potential PET-MAD, and partly relaxed in r²SCAN with the channel's inner planes held. The barriers use this stack's line-up, HSE06 edges for the channel, and dielectric-dependent PBE0 edges for the vibrating glass. The channel is two mirrored halves, whose backs are capped with hydrogen and face each other across a gap.", "check_against_measurements": {"summary": "Barriers for holes were compared with 18 photoemission values from three groups, mostly of simple oxides on GaN. A change of insulator within one group's values was 0.63 eV off, against 1.03 eV for predicting no change, but among the metal oxides alone it was hardly better than predicting no change. Barriers for electrons failed the same check (1.6 eV off, no better than no change), and oxynitrides, the interface's own dipole and the other properties are unchecked.", "properties": {"barrier for holes": {"bar": "missed, with an error in a change of 0.63 eV, where 0.5 was allowed and predicting no change gives 1.03", "least_change_taken_as_resolved": "0.65 eV"}}, "failed": {"barrier for electrons": "an error in a change of 1.63 eV, against a bar of 0.50 and 1.60 for predicting no change"}}, "known_limit": "Against 12 measured cases on GaN and SiC, ten of this method's conduction edges were within about 0.8 eV, as often high as low. MgO's was about 3 eV too low, and that of an oxide of Al and Ti 1.5 eV too high. So a change in the barrier for electrons between insulators was no better than predicting none.", "caveats": ["By our own rule, a cell is partly crystallised if its cations' strongest Bragg peak is over half a perfect crystal's. Glassy ones have 0.15 to 0.4 of it, and some lie between.", "The hybrid's gaps of these glasses can miss those of real films by about 2 eV either way. Silica's is 9.9 eV against a measured 8.9 (Afanas'ev and Stesmans, 2000), and MgO's barriers on GaN are 2.3 eV for holes and 0.1 for electrons, against a measured 1.2 and 2.8 (Supardan and colleagues, 2019)."], "against_photoemission": "This very pair wasn't compared. In the check's Al₂O₃ on GaN, the insulator's conduction edge over the channel's valence edge is 0.13 eV above the median of 3 series of measurements (whose values span 0.8 eV), and the barrier for holes is within 0.1 eV of the median of 2 series of measurements (whose values span 0.8 eV). Nitrogen moves the valence edge, and this design may miss by another amount.", "quench_ps": 13.8, "partly_crystallised": false, "strongest_bragg_peak_of_the_cations": 0.328, "barriers_ev": {"electrons": 1.142, "holes": 0.817}, "r2scan_gap_at_one_k_point_ev": 1.533, "largest_force_left_ev_angstrom": 0.115, "structure_from_learned_potential": {"lattice_angstrom": [[9.567, 5.524, 0.0], [-9.567, 5.524, 0.0], [0.0, 0.0, 47.841]], "sites_fractional": [["Ga", 0.0076, 0.5045, 0.5884], ["Ga", 0.1731, 0.8353, 0.5876], ["Ga", 0.0038, 0.0034, 0.5852], ["Ga", 0.1725, 0.3373, 0.5882], ["Ga", 0.3354, 0.6691, 0.5894], ["Ga", 0.3392, 0.171, 0.5868], ["Ga", 0.4987, 0.4974, 0.588], ["Ga", 0.6714, 0.8318, 0.5853], ["Ga", 0.5029, 0.0018, 0.5845], ["Ga", 0.6717, 0.3344, 0.589], ["Ga", 0.8365, 0.6671, 0.5836], ["Ga", 0.8346, 0.1665, 0.5837], ["N", 0.1705, 0.6705, 0.5734], ["N", 0.3354, 0.0026, 0.5734], ["N", 0.1715, 0.1695, 0.5736], ["N", 0.3348, 0.5038, 0.5737], ["N", 0.5043, 0.8335, 0.5739], ["N", 0.5059, 0.3339, 0.5735], ["N", 0.6666, 0.664, 0.5732], ["N", 0.836, 0.997, 0.5714], ["N", 0.6674, 0.1689, 0.5722], ["N", 0.8387, 0.501, 0.5734], ["N", 0.0066, 0.837, 0.5737], ["N", 0.005, 0.3372, 0.5735], ["Ga", 0.1671, 0.6668, 0.5328], ["Ga", 0.333, 0.0004, 0.5323], ["Ga", 0.1678, 0.1679, 0.5325], ["Ga", 0.3333, 0.5008, 0.5331], ["Ga", 0.4998, 0.8323, 0.5325], ["Ga", 0.5015, 0.3335, 0.5328], ["Ga", 0.6656, 0.6656, 0.5321], ["Ga", 0.8334, 0.9993, 0.5313], ["Ga", 0.6666, 0.1679, 0.5319], ["Ga", 0.8341, 0.4988, 0.5326], ["Ga", 0.0018, 0.8342, 0.5322], ["Ga", 0.0017, 0.335, 0.5326], ["N", 0.0, 0.5, 0.5188], ["N", 0.1667, 0.8333, 0.5188], ["N", 0.0, 0.0, 0.5188], ["N", 0.1667, 0.3333, 0.5188], ["N", 0.3333, 0.6667, 0.5188], ["N", 0.3333, 0.1667, 0.5188], ["N", 0.5, 0.5, 0.5188], ["N", 0.6667, 0.8333, 0.5188], ["N", 0.5, 0.0, 0.5188], ["N", 0.6667, 0.3333, 0.5188], ["N", 0.8333, 0.6667, 0.5188], ["N", 0.8333, 0.1667, 0.5188], ["Ga", 0.0, 0.5, 0.4779], ["Ga", 0.1667, 0.8333, 0.4779], ["Ga", 0.0, 0.0, 0.4779], ["Ga", 0.1667, 0.3333, 0.4779], ["Ga", 0.3333, 0.6667, 0.4779], ["Ga", 0.3333, 0.1667, 0.4779], ["Ga", 0.5, 0.5, 0.4779], ["Ga", 0.6667, 0.8333, 0.4779], ["Ga", 0.5, 0.0, 0.4779], ["Ga", 0.6667, 0.3333, 0.4779], ["Ga", 0.8333, 0.6667, 0.4779], ["Ga", 0.8333, 0.1667, 0.4779], ["N", 0.1667, 0.6667, 0.4645], ["N", 0.3333, 1.0, 0.4645], ["N", 0.1667, 0.1667, 0.4645], ["N", 0.3333, 0.5, 0.4645], ["N", 0.5, 0.8333, 0.4645], ["N", 0.5, 0.3333, 0.4645], ["N", 0.6667, 0.6667, 0.4645], ["N", 0.8333, 1.0, 0.4645], ["N", 0.6667, 0.1667, 0.4645], ["N", 0.8333, 0.5, 0.4645], ["N", 0.0, 0.8333, 0.4645], ["N", 1.0, 0.3333, 0.4645], ["Ga", 0.1667, 0.6667, 0.4236], ["Ga", 0.3333, 1.0, 0.4236], ["Ga", 0.1667, 0.1667, 0.4236], ["Ga", 0.3333, 0.5, 0.4236], ["Ga", 0.5, 0.8333, 0.4236], ["Ga", 0.5, 0.3333, 0.4236], ["Ga", 0.6667, 0.6667, 0.4236], ["Ga", 0.8333, 1.0, 0.4236], ["Ga", 0.6667, 0.1667, 0.4236], ["Ga", 0.8333, 0.5, 0.4236], ["Ga", 0.0, 0.8333, 0.4236], ["Ga", 1.0, 0.3333, 0.4236], ["N", 0.0, 0.5, 0.4102], ["N", 0.1667, 0.8333, 0.4102], ["N", 0.0, 0.0, 0.4102], ["N", 0.1667, 0.3333, 0.4102], ["N", 0.3333, 0.6667, 0.4102], ["N", 0.3333, 0.1667, 0.4102], ["N", 0.5, 0.5, 0.4102], ["N", 0.6667, 0.8333, 0.4102], ["N", 0.5, 0.0, 0.4102], ["N", 0.6667, 0.3333, 0.4102], ["N", 0.8333, 0.6667, 0.4102], ["N", 0.8333, 0.1667, 0.4102], ["Ga", 0.0, 0.5, 0.3693], ["Ga", 0.1667, 0.8333, 0.3693], ["Ga", 0.0, 0.0, 0.3693], ["Ga", 0.1667, 0.3333, 0.3693], ["Ga", 0.3333, 0.6667, 0.3693], ["Ga", 0.3333, 0.1667, 0.3693], ["Ga", 0.5, 0.5, 0.3693], ["Ga", 0.6667, 0.8333, 0.3693], ["Ga", 0.5, 0.0, 0.3693], ["Ga", 0.6667, 0.3333, 0.3693], ["Ga", 0.8333, 0.6667, 0.3693], ["Ga", 0.8333, 0.1667, 0.3693], ["N", 0.1667, 0.6667, 0.3559], ["N", 0.3333, 1.0, 0.3559], ["N", 0.1667, 0.1667, 0.3559], ["N", 0.3333, 0.5, 0.3559], ["N", 0.5, 0.8333, 0.3559], ["N", 0.5, 0.3333, 0.3559], ["N", 0.6667, 0.6667, 0.3559], ["N", 0.8333, 1.0, 0.3559], ["N", 0.6667, 0.1667, 0.3559], ["N", 0.8333, 0.5, 0.3559], ["N", 0.0, 0.8333, 0.3559], ["N", 1.0, 0.3333, 0.3559], ["H", 0.3333, 1.0, 0.3346], ["H", 0.1667, 0.1667, 0.3346], ["H", 0.3333, 0.5, 0.3346], ["H", 0.5, 0.8333, 0.3346], ["H", 0.6667, 0.6667, 0.3346], ["H", 0.6667, 0.1667, 0.3346], ["H", 0.8333, 0.5, 0.3346], ["H", 0.0, 0.8333, 0.3346], ["H", 1.0, 0.3333, 0.3346], ["Ga", 0.9939, 0.4981, 0.9988], ["Ga", 0.1689, 0.8303, 0.9983], ["Ga", 0.9975, 0.0028, 0.0008], ["Ga", 0.1635, 0.3337, 0.0034], ["Ga", 0.3323, 0.6659, 0.0076], ["Ga", 0.3279, 0.1699, 0.9992], ["Ga", 0.4997, 0.5011, 0.9976], ["Ga", 0.6687, 0.8381, 0.9981], ["Ga", 0.4958, 0.9964, 0.0002], ["Ga", 0.6524, 0.3263, 0.998], ["Ga", 0.8328, 0.6652, 0.9995], ["Ga", 0.8327, 0.1692, 0.9985], ["N", 0.1625, 0.6628, 0.0143], ["N", 0.3312, 0.0024, 0.0121], ["N", 0.1647, 0.1671, 0.0148], ["N", 0.3353, 0.5002, 0.014], ["N", 0.4999, 0.8326, 0.0146], ["N", 0.4939, 0.3342, 0.0133], ["N", 0.6673, 0.6684, 0.0124], ["N", 0.832, 0.0031, 0.0138], ["N", 0.6626, 0.1651, 0.0122], ["N", 0.8243, 0.4945, 0.012], ["N", 0.0015, 0.8329, 0.0116], ["N", 0.9948, 0.3344, 0.0143], ["Ga", 0.1643, 0.666, 0.0551], ["Ga", 0.3331, 0.0007, 0.0536], ["Ga", 0.1669, 0.1662, 0.0549], ["Ga", 0.3346, 0.4987, 0.0553], ["Ga", 0.5024, 0.835, 0.0553], ["Ga", 0.4995, 0.3336, 0.0538], ["Ga", 0.6666, 0.667, 0.0534], ["Ga", 0.8331, 0.0008, 0.0541], ["Ga", 0.667, 0.1672, 0.0535], ["Ga", 0.8315, 0.4988, 0.0535], ["Ga", 0.0002, 0.8333, 0.0536], ["Ga", 0.9982, 0.3331, 0.0544], ["N", 0.0, 0.5, 0.0677], ["N", 0.1667, 0.8333, 0.0677], ["N", 0.0, 0.0, 0.0677], ["N", 0.1667, 0.3333, 0.0677], ["N", 0.3333, 0.6667, 0.0677], ["N", 0.3333, 0.1667, 0.0677], ["N", 0.5, 0.5, 0.0677], ["N", 0.6667, 0.8333, 0.0677], ["N", 0.5, 0.0, 0.0677], ["N", 0.6667, 0.3333, 0.0677], ["N", 0.8333, 0.6667, 0.0677], ["N", 0.8333, 0.1667, 0.0677], ["Ga", 0.0, 0.5, 0.1086], ["Ga", 0.1667, 0.8333, 0.1086], ["Ga", 0.0, 0.0, 0.1086], ["Ga", 0.1667, 0.3333, 0.1086], ["Ga", 0.3333, 0.6667, 0.1086], ["Ga", 0.3333, 0.1667, 0.1086], ["Ga", 0.5, 0.5, 0.1086], ["Ga", 0.6667, 0.8333, 0.1086], ["Ga", 0.5, 0.0, 0.1086], ["Ga", 0.6667, 0.3333, 0.1086], ["Ga", 0.8333, 0.6667, 0.1086], ["Ga", 0.8333, 0.1667, 0.1086], ["N", 0.1667, 0.6667, 0.122], ["N", 0.3333, 1.0, 0.122], ["N", 0.1667, 0.1667, 0.122], ["N", 0.3333, 0.5, 0.122], ["N", 0.5, 0.8333, 0.122], ["N", 0.5, 0.3333, 0.122], ["N", 0.6667, 0.6667, 0.122], ["N", 0.8333, 1.0, 0.122], ["N", 0.6667, 0.1667, 0.122], ["N", 0.8333, 0.5, 0.122], ["N", 0.0, 0.8333, 0.122], ["N", 1.0, 0.3333, 0.122], ["Ga", 0.1667, 0.6667, 0.1629], ["Ga", 0.3333, 1.0, 0.1629], ["Ga", 0.1667, 0.1667, 0.1629], ["Ga", 0.3333, 0.5, 0.1629], ["Ga", 0.5, 0.8333, 0.1629], ["Ga", 0.5, 0.3333, 0.1629], ["Ga", 0.6667, 0.6667, 0.1629], ["Ga", 0.8333, 1.0, 0.1629], ["Ga", 0.6667, 0.1667, 0.1629], ["Ga", 0.8333, 0.5, 0.1629], ["Ga", 0.0, 0.8333, 0.1629], ["Ga", 1.0, 0.3333, 0.1629], ["N", 0.0, 0.5, 0.1762], ["N", 0.1667, 0.8333, 0.1762], ["N", 0.0, 0.0, 0.1762], ["N", 0.1667, 0.3333, 0.1762], ["N", 0.3333, 0.6667, 0.1762], ["N", 0.3333, 0.1667, 0.1762], ["N", 0.5, 0.5, 0.1762], ["N", 0.6667, 0.8333, 0.1762], ["N", 0.5, 0.0, 0.1762], ["N", 0.6667, 0.3333, 0.1762], ["N", 0.8333, 0.6667, 0.1762], ["N", 0.8333, 0.1667, 0.1762], ["Ga", 0.0, 0.5, 0.2172], ["Ga", 0.1667, 0.8333, 0.2172], ["Ga", 0.0, 0.0, 0.2172], ["Ga", 0.1667, 0.3333, 0.2172], ["Ga", 0.3333, 0.6667, 0.2172], ["Ga", 0.3333, 0.1667, 0.2172], ["Ga", 0.5, 0.5, 0.2172], ["Ga", 0.6667, 0.8333, 0.2172], ["Ga", 0.5, 0.0, 0.2172], ["Ga", 0.6667, 0.3333, 0.2172], ["Ga", 0.8333, 0.6667, 0.2172], ["Ga", 0.8333, 0.1667, 0.2172], ["N", 0.1667, 0.6667, 0.2305], ["N", 0.3333, 1.0, 0.2305], ["N", 0.1667, 0.1667, 0.2305], ["N", 0.3333, 0.5, 0.2305], ["N", 0.5, 0.8333, 0.2305], ["N", 0.5, 0.3333, 0.2305], ["N", 0.6667, 0.6667, 0.2305], ["N", 0.8333, 1.0, 0.2305], ["N", 0.6667, 0.1667, 0.2305], ["N", 0.8333, 0.5, 0.2305], ["N", 0.0, 0.8333, 0.2305], ["N", 1.0, 0.3333, 0.2305], ["H", 0.3333, 1.0, 0.2519], ["H", 0.1667, 0.1667, 0.2519], ["H", 0.3333, 0.5, 0.2519], ["H", 0.5, 0.8333, 0.2519], ["H", 0.6667, 0.6667, 0.2519], ["H", 0.6667, 0.1667, 0.2519], ["H", 0.8333, 0.5, 0.2519], ["H", 0.0, 0.8333, 0.2519], ["H", 1.0, 0.3333, 0.2519], ["O", 0.5004, 0.325, 0.7921], ["O", 0.4392, 0.4367, 0.7486], ["N", 0.986, 0.0768, 0.7152], ["O", 0.1991, 0.8032, 0.9621], ["Ga", 0.4507, 0.4733, 0.7069], ["O", 0.4958, 0.949, 0.9626], ["N", 0.1596, 0.3118, 0.6284], ["N", 0.9947, 0.5041, 0.9593], ["N", 0.1603, 0.3367, 0.8609], ["O", 0.9849, 0.2611, 0.6684], ["O", 0.5028, 0.0012, 0.6243], ["Al", 0.417, 0.2024, 0.6953], ["Al", 0.0894, 0.3697, 0.76], ["N", 0.099, 0.5168, 0.819], ["O", 0.2203, 0.845, 0.7355], ["Al", 0.1616, 0.0485, 0.8003], ["O", 0.7528, 0.6919, 0.7718], ["Al", 0.8629, 0.8767, 0.8344], ["O", 0.6326, 0.2832, 0.8615], ["Al", 0.8807, 0.8985, 0.7054], ["N", 0.8337, 0.1695, 0.9579], ["O", 0.6193, 0.6676, 0.9146], ["O", 0.3991, 0.5329, 0.8016], ["Al", 0.6729, 0.6786, 0.8799], ["Al", 0.4517, 0.3225, 0.9409], ["Al", 0.6857, 0.688, 0.9491], ["Ga", 0.3755, 0.4757, 0.8698], ["Al", 0.3017, 0.8892, 0.7038], ["Al", 0.4038, 0.5687, 0.7606], ["Al", 0.4067, 0.3814, 0.8129], ["O", 0.45, 0.3755, 0.8488], ["N", 0.5189, 0.6529, 0.8614], ["Al", 0.1602, 0.1869, 0.8446], ["Al", 0.4505, 0.2379, 0.8707], ["O", 0.6433, 0.2923, 0.7571], ["O", 0.208, 0.8549, 0.6274], ["Ga", 0.5394, 0.7558, 0.8302], ["Al", 0.7356, 0.4408, 0.6991], ["N", 0.7837, 0.4022, 0.9195], ["O", 0.1871, 0.551, 0.6718], ["Al", 0.8528, 0.5265, 0.6372], ["Al", 0.9507, 0.2108, 0.7045], ["O", 0.3224, 0.6841, 0.6268], ["O", 0.8513, 0.5608, 0.6733], ["O", 0.795, 0.4674, 0.8041], ["O", 0.5301, 0.7543, 0.7628], ["O", 0.2304, 0.5417, 0.7679], ["Al", 0.901, 0.5762, 0.9376], ["O", 0.384, 0.1734, 0.7308], ["Al", 0.2162, 0.5232, 0.7054], ["O", 0.1069, 0.2301, 0.7684], ["Al", 0.8053, 0.3218, 0.7426], ["O", 0.0203, 0.047, 0.9634], ["Al", 0.9773, 0.7282, 0.6879], ["Al", 0.0317, 0.3799, 0.8447], ["Al", 0.1874, 0.6914, 0.6452], ["N", 0.3771, 0.3304, 0.6804], ["O", 0.0895, 0.1559, 0.9176], ["Al", 0.7058, 0.8344, 0.7767], ["O", 0.4188, 0.0236, 0.8624], ["O", 0.9827, 0.6759, 0.907], ["Al", 0.3438, 0.8146, 0.9461], ["O", 0.8406, 0.8287, 0.8709], ["Al", 0.7723, 0.4221, 0.8819], ["Al", 0.7451, 0.234, 0.844], ["Al", 0.845, 0.8274, 0.6377], ["O", 0.8873, 0.2087, 0.8308], ["O", 0.8643, 0.4668, 0.7224], ["Al", 0.6228, 0.2364, 0.9275], ["Al", 0.0108, 0.1948, 0.9468], ["Al", 0.065, 0.8078, 0.7507], ["N", 0.8182, 0.1328, 0.6219], ["Ga", 0.4523, 0.9746, 0.8165], ["O", 0.7604, 0.5724, 0.8744], ["O", 0.4841, 0.9205, 0.7125], ["N", 0.6768, 0.8428, 0.959], ["Al", 0.6505, 0.9714, 0.6368], ["Al", 0.6247, 0.098, 0.7008], ["Al", 0.9829, 0.1556, 0.6374], ["Al", 0.3413, 0.3265, 0.6423], ["N", 0.0226, 0.5289, 0.6294], ["O", 0.7857, 0.1834, 0.7205], ["Al", 0.8477, 0.6483, 0.7964], ["Al", 0.3545, 0.0159, 0.6397], ["O", 0.904, 0.8338, 0.6719], ["Al", 0.4576, 0.0254, 0.8993], ["Al", 0.1473, 0.4887, 0.9462], ["Ga", 0.7386, 0.2225, 0.6437], ["Al", 0.4833, 0.3046, 0.7537], ["N", 0.7081, 0.3555, 0.6281], ["O", 0.9972, 0.667, 0.7775], ["O", 0.1711, 0.9633, 0.9191], ["N", 0.6263, 0.0779, 0.915], ["Al", 0.2463, 0.9728, 0.8514], ["Al", 0.152, 0.8189, 0.9047], ["Al", 0.6483, 0.3038, 0.794], ["Al", 0.0949, 0.42, 0.6471], ["O", 0.2453, 0.2261, 0.8115], ["Al", 0.7483, 0.6772, 0.7333], ["O", 0.0347, 0.0212, 0.8288], ["Ga", 0.824, 0.1537, 0.7938], ["O", 0.0813, 0.3772, 0.7219], ["O", 0.339, 0.1621, 0.6272], ["Al", 0.1558, 0.3165, 0.9002], ["N", 0.4678, 0.2179, 0.9089], ["O", 0.8336, 0.0192, 0.7708], ["N", 0.9141, 0.3349, 0.7729], ["O", 0.9783, 0.9969, 0.6254], ["O", 0.5841, 0.2837, 0.961], ["N", 0.6374, 0.1445, 0.8108], ["O", 0.3593, 0.0336, 0.6781], ["O", 0.1516, 0.3489, 0.9655], ["N", 0.7056, 0.809, 0.7209], ["Al", 0.9722, 0.5017, 0.7935], ["Al", 0.2727, 0.6086, 0.8047], ["Al", 0.5346, 0.791, 0.7245], ["O", 0.8269, 0.6592, 0.9586], ["O", 0.6894, 0.8366, 0.6267], ["O", 0.1171, 0.8224, 0.8673], ["O", 0.9014, 0.7368, 0.8282], ["N", 0.3913, 0.6045, 0.7183], ["N", 0.3446, 0.4209, 0.9079], ["O", 0.8463, 0.6783, 0.6233], ["N", 0.515, 0.5078, 0.958], ["N", 0.6768, 0.0679, 0.6683], ["Al", 0.4389, 0.5698, 0.9304], ["O", 0.2737, 0.9864, 0.8145], ["Al", 0.6689, 0.9993, 0.9453], ["O", 0.4702, 0.4664, 0.6245], ["N", 0.9357, 0.7695, 0.7226], ["Al", 0.929, 0.7244, 0.8679], ["O", 0.3061, 0.1905, 0.9602], ["O", 0.1547, 0.7647, 0.6799], ["Al", 0.157, 0.0752, 0.9395], ["O", 0.3248, 0.6384, 0.9447], ["N", 0.3992, 0.789, 0.8164], ["O", 0.6434, 0.5181, 0.7143], ["O", 0.8877, 0.3858, 0.862], ["Al", 0.89, 0.3364, 0.9362], ["O", 0.0716, 0.9625, 0.7693], ["N", 0.7154, 0.8556, 0.8149], ["O", 0.2581, 0.1283, 0.8639], ["N", 0.0452, 0.3641, 0.9187], ["O", 0.3273, 0.8495, 0.9102], ["Al", 0.0037, 0.0717, 0.7526], ["O", 0.6065, 0.2569, 0.6955]]}, "structure_after_r2scan": {"lattice_angstrom": [[9.567, 5.524, 0.0], [-9.567, 5.524, 0.0], [0.0, 0.0, 47.841]], "sites_fractional": [["Ga", 0.0083, 0.5054, 0.5883], ["Ga", 0.1734, 0.8363, 0.5874], ["Ga", 0.0042, 0.0044, 0.5851], ["Ga", 0.172, 0.3378, 0.5881], ["Ga", 0.336, 0.6704, 0.5894], ["Ga", 0.3393, 0.1718, 0.5867], ["Ga", 0.4984, 0.4977, 0.588], ["Ga", 0.6719, 0.8325, 0.5853], ["Ga", 0.5033, 0.003, 0.5846], ["Ga", 0.6725, 0.3354, 0.589], ["Ga", 0.8369, 0.6678, 0.5836], ["Ga", 0.8342, 0.1662, 0.5837], ["N", 0.1713, 0.6716, 0.5733], ["N", 0.3359, 0.0034, 0.5733], ["N", 0.1718, 0.1702, 0.5735], ["N", 0.3348, 0.5048, 0.5737], ["N", 0.5052, 0.8349, 0.574], ["N", 0.5061, 0.3346, 0.5735], ["N", 0.6669, 0.6646, 0.5733], ["N", 0.8365, 0.9974, 0.5713], ["N", 0.6677, 0.1697, 0.5721], ["N", 0.8395, 0.5021, 0.5733], ["N", 0.007, 0.8379, 0.5736], ["N", 0.0046, 0.3375, 0.5734], ["Ga", 0.1672, 0.6669, 0.5328], ["Ga", 0.3332, 0.0006, 0.5323], ["Ga", 0.1678, 0.1681, 0.5324], ["Ga", 0.3332, 0.5009, 0.5331], ["Ga", 0.4999, 0.8325, 0.5326], ["Ga", 0.5015, 0.3337, 0.5329], ["Ga", 0.6655, 0.6656, 0.5322], ["Ga", 0.8335, 0.9994, 0.5313], ["Ga", 0.6666, 0.168, 0.5319], ["Ga", 0.8342, 0.4989, 0.5325], ["Ga", 0.0018, 0.8344, 0.5322], ["Ga", 0.0018, 0.3352, 0.5327], ["N", 0.0, 0.5, 0.5188], ["N", 0.1667, 0.8333, 0.5188], ["N", 0.0, 0.0, 0.5188], ["N", 0.1667, 0.3333, 0.5188], ["N", 0.3333, 0.6667, 0.5188], ["N", 0.3333, 0.1667, 0.5188], ["N", 0.5, 0.5, 0.5188], ["N", 0.6667, 0.8333, 0.5188], ["N", 0.5, 0.0, 0.5188], ["N", 0.6667, 0.3333, 0.5188], ["N", 0.8333, 0.6667, 0.5188], ["N", 0.8333, 0.1667, 0.5188], ["Ga", 0.0, 0.5, 0.4779], ["Ga", 0.1667, 0.8333, 0.4779], ["Ga", 0.0, 0.0, 0.4779], ["Ga", 0.1667, 0.3333, 0.4779], ["Ga", 0.3333, 0.6667, 0.4779], ["Ga", 0.3333, 0.1667, 0.4779], ["Ga", 0.5, 0.5, 0.4779], ["Ga", 0.6667, 0.8333, 0.4779], ["Ga", 0.5, 0.0, 0.4779], ["Ga", 0.6667, 0.3333, 0.4779], ["Ga", 0.8333, 0.6667, 0.4779], ["Ga", 0.8333, 0.1667, 0.4779], ["N", 0.1667, 0.6667, 0.4645], ["N", 0.3333, 1.0, 0.4645], ["N", 0.1667, 0.1667, 0.4645], ["N", 0.3333, 0.5, 0.4645], ["N", 0.5, 0.8333, 0.4645], ["N", 0.5, 0.3333, 0.4645], ["N", 0.6667, 0.6667, 0.4645], ["N", 0.8333, 1.0, 0.4645], ["N", 0.6667, 0.1667, 0.4645], ["N", 0.8333, 0.5, 0.4645], ["N", 0.0, 0.8333, 0.4645], ["N", 1.0, 0.3333, 0.4645], ["Ga", 0.1667, 0.6667, 0.4236], ["Ga", 0.3333, 1.0, 0.4236], ["Ga", 0.1667, 0.1667, 0.4236], ["Ga", 0.3333, 0.5, 0.4236], ["Ga", 0.5, 0.8333, 0.4236], ["Ga", 0.5, 0.3333, 0.4236], ["Ga", 0.6667, 0.6667, 0.4236], ["Ga", 0.8333, 1.0, 0.4236], ["Ga", 0.6667, 0.1667, 0.4236], ["Ga", 0.8333, 0.5, 0.4236], ["Ga", 0.0, 0.8333, 0.4236], ["Ga", 1.0, 0.3333, 0.4236], ["N", 0.0, 0.5, 0.4102], ["N", 0.1667, 0.8333, 0.4102], ["N", 0.0, 0.0, 0.4102], ["N", 0.1667, 0.3333, 0.4102], ["N", 0.3333, 0.6667, 0.4102], ["N", 0.3333, 0.1667, 0.4102], ["N", 0.5, 0.5, 0.4102], ["N", 0.6667, 0.8333, 0.4102], ["N", 0.5, 0.0, 0.4102], ["N", 0.6667, 0.3333, 0.4102], ["N", 0.8333, 0.6667, 0.4102], ["N", 0.8333, 0.1667, 0.4102], ["Ga", 0.0, 0.5, 0.3693], ["Ga", 0.1667, 0.8333, 0.3693], ["Ga", 0.0, 0.0, 0.3693], ["Ga", 0.1667, 0.3333, 0.3693], ["Ga", 0.3333, 0.6667, 0.3693], ["Ga", 0.3333, 0.1667, 0.3693], ["Ga", 0.5, 0.5, 0.3693], ["Ga", 0.6667, 0.8333, 0.3693], ["Ga", 0.5, 0.0, 0.3693], ["Ga", 0.6667, 0.3333, 0.3693], ["Ga", 0.8333, 0.6667, 0.3693], ["Ga", 0.8333, 0.1667, 0.3693], ["N", 0.1667, 0.6667, 0.3559], ["N", 0.3333, 1.0, 0.3559], ["N", 0.1667, 0.1667, 0.3559], ["N", 0.3333, 0.5, 0.3559], ["N", 0.5, 0.8333, 0.3559], ["N", 0.5, 0.3333, 0.3559], ["N", 0.6667, 0.6667, 0.3559], ["N", 0.8333, 1.0, 0.3559], ["N", 0.6667, 0.1667, 0.3559], ["N", 0.8333, 0.5, 0.3559], ["N", 0.0, 0.8333, 0.3559], ["N", 1.0, 0.3333, 0.3559], ["H", 0.3333, 1.0, 0.3346], ["H", 0.1667, 0.1667, 0.3346], ["H", 0.3333, 0.5, 0.3346], ["H", 0.5, 0.8333, 0.3346], ["H", 0.6667, 0.6667, 0.3346], ["H", 0.6667, 0.1667, 0.3346], ["H", 0.8333, 0.5, 0.3346], ["H", 0.0, 0.8333, 0.3346], ["H", 1.0, 0.3333, 0.3346], ["Ga", 0.9926, 0.496, 0.9987], ["Ga", 0.1677, 0.8281, 0.9986], ["Ga", 0.9963, 0.0011, 0.0005], ["Ga", 0.1621, 0.3316, 0.0031], ["Ga", 0.3311, 0.6645, 0.007], ["Ga", 0.3264, 0.1671, 0.9995], ["Ga", 0.4981, 0.4983, 0.9976], ["Ga", 0.6668, 0.8355, 0.9979], ["Ga", 0.4948, 0.9945, 0.0001], ["Ga", 0.6512, 0.3233, 0.9982], ["Ga", 0.8314, 0.6629, 0.9994], ["Ga", 0.8314, 0.1665, 0.9983], ["N", 0.1611, 0.6606, 0.0144], ["N", 0.3303, 0.0004, 0.0123], ["N", 0.1635, 0.1656, 0.0148], ["N", 0.3338, 0.4986, 0.0138], ["N", 0.4987, 0.8309, 0.0145], ["N", 0.4928, 0.3317, 0.0133], ["N", 0.666, 0.6661, 0.0123], ["N", 0.8307, 0.0008, 0.0137], ["N", 0.6618, 0.1629, 0.0123], ["N", 0.8231, 0.4925, 0.012], ["N", 0.0001, 0.8313, 0.0115], ["N", 0.9937, 0.3323, 0.0142], ["Ga", 0.1642, 0.6656, 0.055], ["Ga", 0.3331, 0.0006, 0.0536], ["Ga", 0.1666, 0.1661, 0.0548], ["Ga", 0.3344, 0.4987, 0.055], ["Ga", 0.5021, 0.8347, 0.0551], ["Ga", 0.4993, 0.3333, 0.0538], ["Ga", 0.6666, 0.6669, 0.0533], ["Ga", 0.8329, 0.0006, 0.0539], ["Ga", 0.6669, 0.1669, 0.0535], ["Ga", 0.8313, 0.4985, 0.0534], ["Ga", 1.0, 0.8331, 0.0534], ["Ga", 0.9979, 0.3329, 0.0543], ["N", 0.0, 0.5, 0.0677], ["N", 0.1667, 0.8333, 0.0677], ["N", 0.0, 0.0, 0.0677], ["N", 0.1667, 0.3333, 0.0677], ["N", 0.3333, 0.6667, 0.0677], ["N", 0.3333, 0.1667, 0.0677], ["N", 0.5, 0.5, 0.0677], ["N", 0.6667, 0.8333, 0.0677], ["N", 0.5, 0.0, 0.0677], ["N", 0.6667, 0.3333, 0.0677], ["N", 0.8333, 0.6667, 0.0677], ["N", 0.8333, 0.1667, 0.0677], ["Ga", 0.0, 0.5, 0.1086], ["Ga", 0.1667, 0.8333, 0.1086], ["Ga", 0.0, 0.0, 0.1086], ["Ga", 0.1667, 0.3333, 0.1086], ["Ga", 0.3333, 0.6667, 0.1086], ["Ga", 0.3333, 0.1667, 0.1086], ["Ga", 0.5, 0.5, 0.1086], ["Ga", 0.6667, 0.8333, 0.1086], ["Ga", 0.5, 0.0, 0.1086], ["Ga", 0.6667, 0.3333, 0.1086], ["Ga", 0.8333, 0.6667, 0.1086], ["Ga", 0.8333, 0.1667, 0.1086], ["N", 0.1667, 0.6667, 0.122], ["N", 0.3333, 1.0, 0.122], ["N", 0.1667, 0.1667, 0.122], ["N", 0.3333, 0.5, 0.122], ["N", 0.5, 0.8333, 0.122], ["N", 0.5, 0.3333, 0.122], ["N", 0.6667, 0.6667, 0.122], ["N", 0.8333, 1.0, 0.122], ["N", 0.6667, 0.1667, 0.122], ["N", 0.8333, 0.5, 0.122], ["N", 0.0, 0.8333, 0.122], ["N", 1.0, 0.3333, 0.122], ["Ga", 0.1667, 0.6667, 0.1629], ["Ga", 0.3333, 1.0, 0.1629], ["Ga", 0.1667, 0.1667, 0.1629], ["Ga", 0.3333, 0.5, 0.1629], ["Ga", 0.5, 0.8333, 0.1629], ["Ga", 0.5, 0.3333, 0.1629], ["Ga", 0.6667, 0.6667, 0.1629], ["Ga", 0.8333, 1.0, 0.1629], ["Ga", 0.6667, 0.1667, 0.1629], ["Ga", 0.8333, 0.5, 0.1629], ["Ga", 0.0, 0.8333, 0.1629], ["Ga", 1.0, 0.3333, 0.1629], ["N", 0.0, 0.5, 0.1762], ["N", 0.1667, 0.8333, 0.1762], ["N", 0.0, 0.0, 0.1762], ["N", 0.1667, 0.3333, 0.1762], ["N", 0.3333, 0.6667, 0.1762], ["N", 0.3333, 0.1667, 0.1762], ["N", 0.5, 0.5, 0.1762], ["N", 0.6667, 0.8333, 0.1762], ["N", 0.5, 0.0, 0.1762], ["N", 0.6667, 0.3333, 0.1762], ["N", 0.8333, 0.6667, 0.1762], ["N", 0.8333, 0.1667, 0.1762], ["Ga", 0.0, 0.5, 0.2172], ["Ga", 0.1667, 0.8333, 0.2172], ["Ga", 0.0, 0.0, 0.2172], ["Ga", 0.1667, 0.3333, 0.2172], ["Ga", 0.3333, 0.6667, 0.2172], ["Ga", 0.3333, 0.1667, 0.2172], ["Ga", 0.5, 0.5, 0.2172], ["Ga", 0.6667, 0.8333, 0.2172], ["Ga", 0.5, 0.0, 0.2172], ["Ga", 0.6667, 0.3333, 0.2172], ["Ga", 0.8333, 0.6667, 0.2172], ["Ga", 0.8333, 0.1667, 0.2172], ["N", 0.1667, 0.6667, 0.2305], ["N", 0.3333, 1.0, 0.2305], ["N", 0.1667, 0.1667, 0.2305], ["N", 0.3333, 0.5, 0.2305], ["N", 0.5, 0.8333, 0.2305], ["N", 0.5, 0.3333, 0.2305], ["N", 0.6667, 0.6667, 0.2305], ["N", 0.8333, 1.0, 0.2305], ["N", 0.6667, 0.1667, 0.2305], ["N", 0.8333, 0.5, 0.2305], ["N", 0.0, 0.8333, 0.2305], ["N", 1.0, 0.3333, 0.2305], ["H", 0.3333, 1.0, 0.2519], ["H", 0.1667, 0.1667, 0.2519], ["H", 0.3333, 0.5, 0.2519], ["H", 0.5, 0.8333, 0.2519], ["H", 0.6667, 0.6667, 0.2519], ["H", 0.6667, 0.1667, 0.2519], ["H", 0.8333, 0.5, 0.2519], ["H", 0.0, 0.8333, 0.2519], ["H", 1.0, 0.3333, 0.2519], ["O", 0.496, 0.3248, 0.7917], ["O", 0.4349, 0.4353, 0.7482], ["N", 0.9834, 0.0768, 0.7149], ["O", 0.1978, 0.801, 0.9626], ["Ga", 0.4492, 0.4736, 0.7066], ["O", 0.4931, 0.9448, 0.9626], ["N", 0.1575, 0.3121, 0.6282], ["N", 0.9914, 0.5, 0.9592], ["N", 0.1553, 0.3355, 0.8605], ["O", 0.9818, 0.2618, 0.6682], ["O", 0.5034, 0.0045, 0.6244], ["Al", 0.4183, 0.204, 0.6947], ["Al", 0.085, 0.3685, 0.7599], ["N", 0.0947, 0.5152, 0.8186], ["O", 0.2167, 0.8451, 0.7353], ["Al", 0.1576, 0.0484, 0.8001], ["O", 0.7497, 0.6952, 0.7715], ["Al", 0.8591, 0.8777, 0.8347], ["O", 0.6264, 0.2802, 0.8618], ["Al", 0.8792, 0.8989, 0.7048], ["N", 0.8304, 0.165, 0.9578], ["O", 0.6157, 0.66, 0.9146], ["O", 0.3951, 0.5321, 0.8013], ["Al", 0.6685, 0.6761, 0.8797], ["Al", 0.4526, 0.3162, 0.9418], ["Al", 0.6818, 0.6829, 0.949], ["Ga", 0.3703, 0.4779, 0.8693], ["Al", 0.3007, 0.8911, 0.7039], ["Al", 0.4005, 0.5686, 0.76], ["Al", 0.4031, 0.3816, 0.8128], ["O", 0.4461, 0.3768, 0.8488], ["N", 0.5156, 0.6546, 0.8614], ["Al", 0.1585, 0.1863, 0.8447], ["Al", 0.4475, 0.2423, 0.8714], ["O", 0.6397, 0.2924, 0.7569], ["O", 0.2082, 0.8556, 0.6271], ["Ga", 0.5354, 0.7563, 0.8302], ["Al", 0.735, 0.4424, 0.6989], ["N", 0.7794, 0.3969, 0.9196], ["O", 0.1854, 0.5511, 0.6718], ["Al", 0.8523, 0.5265, 0.6373], ["Al", 0.9465, 0.2102, 0.7043], ["O", 0.3235, 0.687, 0.6268], ["O", 0.852, 0.562, 0.6732], ["O", 0.7898, 0.4676, 0.8037], ["O", 0.5294, 0.7539, 0.7621], ["O", 0.2268, 0.5409, 0.7674], ["Al", 0.8974, 0.5715, 0.9375], ["O", 0.3842, 0.1734, 0.7301], ["Al", 0.2128, 0.5222, 0.7054], ["O", 0.1009, 0.2281, 0.7684], ["Al", 0.8013, 0.321, 0.7426], ["O", 0.0189, 0.0452, 0.9632], ["Al", 0.9775, 0.7293, 0.6879], ["Al", 0.026, 0.3781, 0.8442], ["Al", 0.1876, 0.6926, 0.6451], ["N", 0.3768, 0.3314, 0.6801], ["O", 0.0902, 0.1548, 0.9173], ["Al", 0.701, 0.8349, 0.7775], ["O", 0.4134, 0.0139, 0.8619], ["O", 0.9791, 0.67, 0.907], ["Al", 0.3402, 0.8112, 0.9461], ["O", 0.8363, 0.8268, 0.871], ["Al", 0.7683, 0.4198, 0.882], ["Al", 0.7392, 0.2328, 0.8437], ["Al", 0.8461, 0.8279, 0.6376], ["O", 0.8811, 0.2071, 0.8307], ["O", 0.8619, 0.4657, 0.7224], ["Al", 0.6186, 0.2289, 0.9272], ["Al", 0.0085, 0.1923, 0.9461], ["Al", 0.0613, 0.808, 0.7506], ["N", 0.8158, 0.1319, 0.6218], ["Ga", 0.4485, 0.9731, 0.8172], ["O", 0.7563, 0.5702, 0.8742], ["O", 0.4812, 0.9211, 0.7123], ["N", 0.6731, 0.8378, 0.9588], ["Al", 0.6504, 0.9702, 0.637], ["Al", 0.6233, 0.0972, 0.7006], ["Al", 0.9806, 0.1559, 0.6375], ["Al", 0.34, 0.3268, 0.6424], ["N", 0.0226, 0.5296, 0.6292], ["O", 0.7823, 0.1824, 0.7207], ["Al", 0.8427, 0.6485, 0.7959], ["Al", 0.3535, 0.0167, 0.6396], ["O", 0.9066, 0.8353, 0.6715], ["Al", 0.454, 0.0166, 0.8984], ["Al", 0.1435, 0.4839, 0.9459], ["Ga", 0.7334, 0.2193, 0.6439], ["Al", 0.4797, 0.3041, 0.7535], ["N", 0.7076, 0.3553, 0.6282], ["O", 0.9925, 0.6671, 0.7772], ["O", 0.1662, 0.9582, 0.9188], ["N", 0.6208, 0.0704, 0.9146], ["Al", 0.2427, 0.9715, 0.8512], ["Al", 0.1464, 0.8139, 0.9043], ["Al", 0.6431, 0.3032, 0.7939], ["Al", 0.0936, 0.4206, 0.6472], ["O", 0.2425, 0.2256, 0.8115], ["Al", 0.7455, 0.6793, 0.7327], ["O", 0.0325, 0.0198, 0.829], ["Ga", 0.8178, 0.1521, 0.7936], ["O", 0.0775, 0.3765, 0.7218], ["O", 0.3382, 0.1624, 0.627], ["Al", 0.1508, 0.3143, 0.8996], ["N", 0.4647, 0.2161, 0.9092], ["O", 0.8277, 0.0179, 0.7704], ["N", 0.9094, 0.3339, 0.773], ["O", 0.9773, 0.9981, 0.6252], ["O", 0.5834, 0.2776, 0.9612], ["N", 0.6324, 0.1439, 0.8106], ["O", 0.3585, 0.0342, 0.6778], ["O", 0.1488, 0.3456, 0.9653], ["N", 0.7019, 0.8073, 0.7188], ["Al", 0.9674, 0.5017, 0.7933], ["Al", 0.2684, 0.6073, 0.8043], ["Al", 0.533, 0.7905, 0.7239], ["O", 0.8228, 0.6538, 0.9587], ["O", 0.6897, 0.8358, 0.6267], ["O", 0.1113, 0.821, 0.8669], ["O", 0.8945, 0.7356, 0.8279], ["N", 0.3886, 0.6042, 0.7179], ["N", 0.3383, 0.422, 0.907], ["O", 0.847, 0.6789, 0.6231], ["N", 0.512, 0.5021, 0.9579], ["N", 0.6776, 0.0659, 0.6685], ["Al", 0.4353, 0.5642, 0.9303], ["O", 0.2693, 0.9856, 0.8143], ["Al", 0.6656, 0.9946, 0.9449], ["O", 0.4684, 0.4666, 0.6244], ["N", 0.933, 0.7705, 0.7224], ["Al", 0.9236, 0.7224, 0.867], ["O", 0.3042, 0.1846, 0.9605], ["O", 0.155, 0.7666, 0.6797], ["Al", 0.1554, 0.0723, 0.9392], ["O", 0.3216, 0.6341, 0.9452], ["N", 0.3954, 0.7878, 0.8158], ["O", 0.6417, 0.5185, 0.714], ["O", 0.8824, 0.3843, 0.8616], ["Al", 0.8857, 0.3324, 0.9364], ["O", 0.0672, 0.9619, 0.7693], ["N", 0.7121, 0.8594, 0.8154], ["O", 0.2582, 0.1285, 0.8637], ["N", 0.0389, 0.3577, 0.9188], ["O", 0.3213, 0.8432, 0.9101], ["Al", 0.998, 0.0702, 0.7524], ["O", 0.6071, 0.2578, 0.6946]]}, "definitions": "The barrier for holes is the channel's valence edge less the insulator's, and that for electrons is the insulator's conduction edge less the channel's. By our own rule, the glass's valence edge passes over one filled level for every 20 anions, which in oxides usually puts it 0.2 to 0.7 eV under the highest, and with nitrogen can put it further. Its conduction edge passes over up to as many empty levels that are spread over fewer than ten atoms.", "run_times": ["r²SCAN and HSE06 on the channel's crystal (4 atoms): 11 s on 16 vCPUs (Intel Xeon).", "melt, quench and vibrations of the glass with PET-MAD, 6 runs (129 atoms): 2,273 to 2,385 s each on 4 vCPUs (AMD EPYC).", "r²SCAN relaxation of the glass in the DFT code, 6 runs (129 atoms): 110 to 417 s each on 16 vCPUs (AMD EPYC, Intel Xeon).", "levels of the glass in the DFT code, once with HSE06 and twice with dielectric-dependent PBE0, 6 runs (129 atoms): 195 to 565 s each on 16 vCPUs (Intel Xeon).", "melt and quench of the insulator on the channel with PET-MAD, 10 runs (314 atoms): 904 to 1,890 s each on 16 vCPUs (AMD EPYC, Intel Xeon).", "r²SCAN relaxation of the stack in the DFT code, 10 runs (404 atoms): 297 to 702 s each on 16 vCPUs (AMD EPYC, Intel Xeon)."]}